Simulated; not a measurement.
{"formula": "Ag4Au3Sn", "space_group": "Immm", "property": "electric field gradients and quadrupole couplings", "method": {"name": "r²SCAN", "program": "dft", "known_error": "These runs use's own PAW data, which differ from the ground state's."}, "notes": ["The gradients are for atoms at rest. Vzz is the tensor's principal value of largest size. A coupling is the size of eQVzz/h, for the isotope's tabulated quadrupole moment Q (Stone, IAEA, INDC(NDS)-0833, 2021). A site's number counts its element's sites in the structure's order.", "Spin–orbit coupling is left out, which can move the gradients at and beside Au and Sn. In our tests it moved some heavy elements' by next to nothing, and Bi's in Bi₂Se₃ by over half."], "caution": "Some of these results are doubtful; see the notes after them.", "structure": {"cell": {"a": 4.899, "b": 4.901, "c": 12.159}, "sites": [["Ag", "4i", 0, 0, 0.2472], ["Ag", "4j", 0.5, 0, 0.1272], ["Au", "2a", 0, 0, 0], ["Au", "4j", 0.5, 0, 0.3716], ["Sn", "2c", 0.5, 0.5, 0]], "relaxed_in": "r²SCAN", "starting_structure": "a calculated one from the Alexandria database"}, "values": {"sites": {"Ag1": {"Vzz_1e21_V_per_m2": null}, "Ag2": {"Vzz_1e21_V_per_m2": 3.23, "asymmetry": 0.72}, "Au1": {"Vzz_1e21_V_per_m2": 7.45, "asymmetry": 0.77, "Vzz_axis": "along a", "isotope": "197Au", "quadrupole_coupling_size_MHz": 98.5, "highest_NQR_line_MHz": 53.9}, "Au2": {"Vzz_1e21_V_per_m2": 6.68, "asymmetry": 0.14, "Vzz_axis": "along a", "isotope": "197Au", "quadrupole_coupling_size_MHz": 88.4, "highest_NQR_line_MHz": 44.4}, "Sn": {"Vzz_1e21_V_per_m2": -6.11, "asymmetry": 0.73}}}, "ground_state": {"method": "r²SCAN", "program": "dft", "energy_above_hull_meV_per_atom": 77, "magnetic_order": "none"}, "notes_on_the_results": {"notes": ["In 10²¹ V/m², Vzz comes out as +0.27 (asymmetry 0.32) at Ag1. That isn't given as a value, since it changes much with the k-points.", "By Löwdin's projections in the DFT code, Au1's d orbitals hold 9.79 electrons, and dxy + dx²−y² − (dxz + dyz)/2 − dz² is −0.01, with z along the axis of Vzz; Au2's d orbitals hold 9.76 electrons, and dxy + dx²−y² − (dxz + dyz)/2 − dz² is +0.03, with z along the axis of Vzz. These counts move charge from anions to cations, so they compare only between sites with like neighbours, and to about 0.03 electron. A positive imbalance makes Vzz more positive, but uneven p orbitals, which aren't counted, often outweigh it.", "The gradient at Au1 and Au2 is less sure than the known error says. Those of linear gold(I) were 11 to 38% too small, and those of square-planar gold(III) up to 1.9 mm/s off, most of all where the measured one is near zero.", "At Ag2 and Sn, a coarser mesh of k-points may change the gradient by up to a quarter, or by 0.04 × 10²¹ V/m² where it is small."]}, "run_times": {"this_property": ["r²SCAN single point with electric field gradients (8 atoms, 3,087 k-points): 52 s on 16 vCPUs (Intel Xeon).", "r²SCAN single point with electric field gradients on a coarser k-mesh as a check (8 atoms, 1,280 k-points): 73 s on 4 vCPUs (Intel Xeon).", "r²SCAN single point (8 atoms, 600 k-points): 31 s on 4 vCPUs (AMD EPYC).", "Together these used 21 vCPU-minutes."]}}